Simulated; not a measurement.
{"formula": "Sc4Ag3Zn2", "space_group": "C2/m", "property": "magnetic ground state among collinear orders", "method": {"name": "r²SCAN", "program": "dft", "known_error": "On metals with no moment on V to Ni or in an f shell in our tests, it told rightly whether a magnet has a net moment or is an antiferromagnet in 4 of 7, gave moments to 7 of 18 that have no magnetic order, and made weak magnets' moments several times too large. Its competing phases and elements may have used any of our builds. Put on one zero, their energies agreed within 0.13 meV per atom in nine of ten, but about one magnetic run in fifty ended in another state."}, "notes": ["The moments are spins alone, and a site's is that within a sphere whose radius is about 0.4 of its atom's shortest bond.", "A label such as Sc1 counts that element's sites, in the structure's order."], "caution": "Some of these results are doubtful; see the notes after them.", "values": {"magnetic_order": "ferromagnetic", "kind_of_order_is_decided_in_this_method": false, "net_moment_μB_per_formula_unit": 0.74, "magnetisation_T": 0.05, "site_moments_μB": {"Sc1": 0.22}, "spin_polarisation_at_fermi_level_percent": -3, "list_of_orders": [{"order": "parallel spins", "energy_meV_per_magnetic_atom": 0}, {"order": "spins opposed in none of the Sc1–Sc1 pairs at 4.76 Å, none at 5.61 Å and all at 5.67 Å", "energy_meV_per_magnetic_atom": 3.0}, {"order": "spins opposed in 2/3 of the Sc1–Sc1 pairs at 4.76 Å, half at 5.61 Å and none at 5.67 Å", "energy_meV_per_magnetic_atom": 6.1}, {"order": "spins opposed in 2/3 of the Sc1–Sc1 pairs at 4.76 Å, all at 5.61 Å and none at 5.67 Å", "energy_meV_per_magnetic_atom": 6.4}]}, "structure": {"cell": {"a": 8.238, "b": 4.766, "c": 8.679, "beta": 89.79}, "sites": [["Sc", "4i", -0.001, 0, 0.3266], ["Sc", "4i", 0.333, 0, 0.1089], ["Ag", "2a", 0, 0, 0], ["Ag", "4i", 0.3332, 0, 0.4503], ["Zn", "4i", 0.3344, 0, 0.7681]], "relaxed_in": "r²SCAN", "starting_structure": "a calculated one from the Alexandria database"}, "ground_state": {"method": "r²SCAN", "program": "dft", "energy_above_hull_meV_per_atom": 92}, "notes_on_the_results": {"notes": ["By their coarse meshes of k-points, the list's energies can be several meV off.", "The polarisation is averaged over about 0.1 eV, and is negative since it favours the minority spin.", "The crystal's structure is within 0.1 Å of space group P-3m1.", "The magnetic order is undecided, since the lowest states are too close to rank with confidence. One of them has opposed spins and no net moment, and the values are for another. DFT often gives a metal weak moments that the real one lacks, so this one's may not be real.", "This is the lowest state found from 13 collinear starts. The list's distances and energies, per magnetic atom, are from rougher runs with fewer k-points, on the structure relaxed from parallel spins. With the two compared states relaxed and with the full k-points, the best other state lies 2.2 meV per magnetic atom higher. The list leaves out further states, from +9.6 up. The atoms that count as magnetic here are half of the Sc."]}}